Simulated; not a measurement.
{"formula": "Ti2TaZn", "space_group": "P4/mmm", "property": "orbital make-up of the electronic states", "method": {"name": "r²SCAN, with Löwdin's projections of the states", "program": "our DFT code", "known_error": "In our tests on 61 crystals, our DFT code and VASP agreed within 0.05 eV on a centre and 1 point on a share nine times in ten, but another choice of orbitals often changes a share by 10 to 60% of itself, and typically moves a centre by 0.1 eV, or by 0.3 for an early metal's d and 0.7 for a metal's p."}, "notes": ["Our DFT code projects the states on free atoms' orbitals, made orthogonal by Löwdin's method, and our own script averages over energy, so counts and shares are approximate.", "A shell's centre is the mean energy of the middle 80% of its filled states, over all its element's atoms, and its marks are the means around their 10% and 90% points. Its count includes its share of the bonds, so a formally empty shell has one too.", "In our tests against measurement (in arXiv:1505.05245 and arXiv:2007.11150), r²SCAN put the d states of Zn and Cd 1.6 to 3.2 eV too high.", "Energies are from the Fermi level, and states are counted down to −17 eV. A shell may have gaps between its marks, so its centre is a mean and needn't be a level. Weight in a distant band can pull a mark far out, and the centre too.", "Densities of states are of both spins, and are converged to about 5%, except beside narrow peaks and in dips. Those at the Fermi level are averaged over about 0.1 eV, so beside a steep edge they take in its tail.", "The rest of the states lies in shells that aren't named, such as most elements' outer s, or in no orbital, as between the atoms. Most metals' empty p shells aren't projected on, so their neighbours' counts and shares take in part of that weight.", "These states are calculated without spin–orbit coupling, which would split Ta 5d."], "structure": {"cell": {"a": 4.038, "c": 3.981}, "sites": [["Ti", "2e", 0, 0.5, 0.5], ["Ta", "1a", 0, 0, 0], ["Zn", "1c", 0.5, 0.5, 0]], "relaxed_in": "r²SCAN", "starting_structure": "a calculated one from the Alexandria database"}, "values": {"filled_shells": {"Ti 3d": {"electrons_per_atom": 3.0, "centre_eV": -1.39, "lower_mark_eV": -3.6, "upper_mark_eV": -0.3}, "Ta 5d": {"electrons_per_atom": 4.4, "centre_eV": -1.7, "lower_mark_eV": -4.0, "upper_mark_eV": -0.5}, "Zn 3d": {"electrons_per_atom": 9.9, "centre_eV": -7.1, "lower_mark_eV": -7.2, "upper_mark_eV": -7.0}}, "states_at_the_fermi_level_per_eV_per_atom": 0.64, "mean_states_per_eV_per_atom_in_ranges_from_the_fermi_level": {"−1.5 to 0 eV": 1.08, "−0.3 to 0 eV": 0.84, "0 to 0.3 eV": 0.71, "0 to 1.5 eV": 0.87}, "shares_at_the_fermi_level_percent": {"Ti 3d": 64, "Ta 5d": 23, "Zn 3d": 1, "the rest": 12}, "states_at_the_fermi_level_per_eV_per_atom_of_its_element": {"Ti 3d": 0.82, "Ta 5d": 0.59, "Zn 3d": 0.017}}, "ground_state": {"method": "r²SCAN", "program": "our DFT code", "energy_above_hull_meV_per_atom": 66, "magnetic_order": "none"}, "notes_on_the_results": {"notes": ["Within 1.5 eV of the Fermi level the density of states, per eV and atom and averaged over about 0.1 eV, is highest (1.60) at +0.55 eV. It stays above half of that from +0.23 to +0.88 eV. Within 1.5 eV of the Fermi level it is lowest (0.29) at +1.40 eV."]}, "run_times": {"this_property": ["Our DFT code, r²SCAN single point with density of states (4 atoms, 9×9×9 k-mesh, 4,352-point k-mesh for the density of states): 30 s on 4 vCPUs (Intel Xeon)."]}}